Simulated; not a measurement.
{"formula": "Cs4PaO5", "space_group": "I4", "property": "magnetic ground state among collinear orders", "method": {"name": "r²SCAN+rVV10", "program": "dft", "known_error": "On oxides and halides that come out as metals without a U in our tests, it told rightly whether a magnet has a net moment or is an antiferromagnet in 25 of 44, and gave moments to 32 of 38 that have no magnetic order."}, "notes": ["The moments are spins alone, and a site's is that within a sphere whose radius is about 0.4 of its atom's shortest bond.", "A label such as O1 counts that element's sites, in the structure's order.", "The values with spin–orbit coupling rest on a further run, with no atom moved and the spins started along c. All the others leave it out.", "Few compounds of Pa have been made, so a missing competing phase is likelier than usual.", "The ground state's two gaps alone don't show whether spin–orbit coupling has inverted the bands.", "Without a U, r²SCAN+rVV10 can turn an insulating oxide or halide with moments into a metal.", "r²SCAN+rVV10 can give a metal moments that are too large, or that the real one lacks, and can choose the wrong order."], "caution": "Some of these results are doubtful; see the notes after them.", "structure": {"cell": {"a": 9.022, "c": 5.859}, "sites": [["Cs", "8c", 0.0919, 0.3046, 0], ["Pa", "2a", 0, 0, 0.4731], ["O", "2a", 0, 0, 0.1108], ["O", "8c", 0.0784, 0.216, 0.5055]], "relaxed_in": "r²SCAN+rVV10", "starting_structure": "a calculated one from the Alexandria database"}, "values": {"magnetic_order": "ferromagnetic", "kind_of_order_is_decided_in_this_method": false, "net_moment_μB_per_formula_unit": 1.0, "magnetisation_T": 0.049, "site_moments_μB": {"Pa": 0.07, "O1": 0.16, "O2": 0.17}, "spin_polarisation_at_fermi_level_percent": -100, "whole_band_gap_of_the_insulating_spin_eV": 3.7, "with_spin_orbit": {"sizes_of_spin_moments_μB": {"O": 0.16}, "net_spin_moment_μB_per_formula_unit": 1.0}, "without_it_on_the_same_k_points": {"sizes_of_spin_moments_μB": {"O": 0.17}, "net_spin_moment_μB_per_formula_unit": 1.0}, "list_of_orders": [{"order": "parallel spins", "energy_meV_per_magnetic_atom": 0}, {"order": "spins opposed in all of the O2–O2 pairs at 4.31 Å (0.2 μB on only 4/5 of the O)", "energy_meV_per_magnetic_atom": 3.3}, {"order": "no moments", "energy_meV_per_magnetic_atom": 17.4}]}, "ground_state": {"method": "r²SCAN+rVV10", "program": "dft", "energy_above_hull_meV_per_atom": 38}, "notes_on_the_results": {"notes": ["By their coarse meshes of k-points, the list's energies can be several meV off.", "The polarisation is averaged over about 0.1 eV, and is negative since it favours the minority spin.", "Another structure of this formula, one built by analogy with a form of K₄UO₅, in space group P-1, lies 33 meV per atom below the crystal.", "The magnetic order is undecided, since the lowest states are too close to rank with confidence. One of them has opposed spins and no net moment, and the values are for another.", "This is the lowest state found from ten collinear starts. The list's distances and energies, per O, are from rougher runs with fewer k-points, on the structure relaxed from parallel spins. With the two compared states relaxed and with the full k-points, the best other state lies 3.3 meV per O higher.", "It is a half-metal, with its gap in the majority spin."]}}